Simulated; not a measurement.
{"formula": "CoSb(PO4)2", "space_group": "P-1", "property": "relaxed structure and formation energy", "method": {"name": "r²SCAN+U (U = 2.3 eV on Co)", "program": "dft", "known_error": "On oxides and halides with a U in our tests, it missed measured formation enthalpies by 0.03 eV per atom and volumes by 1% on average. Its competing phases and elements may have used any of our builds. Put on one zero, their energies agreed within 0.13 meV per atom in nine of ten, but about one magnetic run in fifty ended in another state."}, "notes": ["The values with spin–orbit coupling rest on a further run, with no atom moved and the spins started along c. All the others leave it out.", "The hull is built from a list of measured and predicted phases of these elements, in the same method. Most of those were relaxed by a learned potential and then loosely by DFT, which in a few left the potential's cell as it was.", "The energies of the metals with a U, and of O₂, F₂ and Cl₂, each have a shift that is fitted to measured formation enthalpies.", "A label such as Co1 counts that element's sites, in the structure's order.", "The formation energy is relative to Co's fitted energy, rhombohedral Sb, black P (measured enthalpies usually start from red P or else from white P, which lies higher) and O₂'s fitted energy.", "In our tests on oxides, the gap in r²SCAN with a U missed measured ones by 0.5 eV on average, and was about as often too wide as too narrow.", "r²SCAN+U can choose the wrong magnetic order, or give one to a crystal that really has none."], "caution": "Some of these results are doubtful; see the notes after them.", "structure": {"cell": {"a": 4.863, "b": 9.871, "c": 12.564, "alpha": 89.55, "beta": 89.64, "gamma": 82.71}, "sites": [["Co", "2i", 0.1541, 0.2946, 0.115], ["Co", "2i", 0.1046, 0.2787, 0.6722], ["Sb", "2i", 0.2779, 0.824, 0.1054], ["Sb", "2i", 0.438, 0.7942, 0.6251], ["P", "2i", 0.0967, 0.3954, 0.369], ["P", "2i", 0.1873, 0.3963, 0.8815], ["P", "2i", 0.2765, 0.9205, 0.8576], ["P", "2i", 0.3548, 0.9103, 0.3888], ["O", "2i", 0.0941, 0.5457, 0.3683], ["O", "2i", 0.1403, 0.5499, 0.8766], ["O", "2i", 0.1079, 0.6537, 0.1201], ["O", "2i", 0.1957, 0.8427, 0.3052], ["O", "2i", 0.2001, 0.6436, 0.6264], ["O", "2i", 0.1307, 0.8296, 0.9364], ["O", "2i", 0.2751, 0.3184, 0.2745], ["O", "2i", 0.2836, 0.3265, 0.4611], ["O", "2i", 0.2064, 0.8695, 0.7422], ["O", "2i", 0.2337, 0.871, 0.5007], ["O", "2i", 0.1501, 0.0691, 0.8686], ["O", "2i", 0.3503, 0.3353, 0.9797], ["O", "2i", 0.2976, 0.0692, 0.3757], ["O", "2i", 0.3505, 0.3317, 0.7854], ["O", "2i", 0.3369, 0.1256, 0.6131], ["O", "2i", 0.4142, 0.1021, 0.1259]], "relaxed_in": "r²SCAN+U (U = 2.3 eV on Co)", "before_relaxation": {"source": "a calculated one from the Materials Project", "space_group": "P-1", "cell": {"a": 4.945, "b": 10.038, "c": 13.016, "alpha": 89.18, "beta": 89.62, "gamma": 84.01}, "sites": [["Co", "2i", 0.0844, 0.2783, 0.101], ["Co", "2i", 0.0892, 0.2786, 0.6555], ["Sb", "2i", 0.4103, 0.7995, 0.1217], ["Sb", "2i", 0.4693, 0.7904, 0.6252], ["P", "2i", 0.0756, 0.3933, 0.3764], ["P", "2i", 0.1178, 0.4036, 0.8735], ["P", "2i", 0.3636, 0.9079, 0.8565], ["P", "2i", 0.3726, 0.9051, 0.3922], ["O", "2i", 0.0824, 0.5423, 0.3789], ["O", "2i", 0.1414, 0.5525, 0.8712], ["O", "2i", 0.1801, 0.6261, 0.1286], ["O", "2i", 0.2239, 0.8285, 0.3121], ["O", "2i", 0.2248, 0.6406, 0.6224], ["O", "2i", 0.227, 0.8237, 0.9392], ["O", "2i", 0.2486, 0.3228, 0.2842], ["O", "2i", 0.252, 0.3193, 0.4666], ["O", "2i", 0.2602, 0.8564, 0.7478], ["O", "2i", 0.261, 0.8639, 0.5022], ["O", "2i", 0.2656, 0.0581, 0.8645], ["O", "2i", 0.28, 0.3267, 0.9665], ["O", "2i", 0.2898, 0.0603, 0.3772], ["O", "2i", 0.2903, 0.3284, 0.7834], ["O", "2i", 0.3212, 0.1206, 0.6148], ["O", "2i", 0.3267, 0.1157, 0.1365]]}}, "values": {"formation_energy_eV_per_atom": -2.045, "energy_above_hull_meV_per_atom": 60, "band_gap_eV": 2.19, "gap_is_direct": false, "least_direct_gap_eV": 2.26, "density_g_per_cm3": 4.12, "volume_Å3_per_atom": 12.46, "magnetic_order": "ferrimagnetic", "kind_of_order_is_decided_in_this_method": false, "net_moment_μB_per_formula_unit": 0.0, "formation_energy_with_spin_orbit_eV_per_atom": -2.041, "band_gap_with_spin_orbit_eV": 2.2, "dimensions_of_bonding": 3, "is_polar": false, "nearest_neighbours_Å": {"P–O": 1.48, "Co–O": 1.92, "Sb–O": 1.94}, "neighbours": {"Co1": "5 O at 1.96 to 2.15 Å [distorted CoO₅ trigonal bipyramid]", "Co2": "4 O at 1.92 to 2.02 Å [CoO₄, with angles of 89 to 141°]", "Sb1": "6 O (1 at 1.97 and 5 at 2.23 to 2.61 Å) [1 more O at 2.92 Å]", "Sb2": "6 O at 1.94 to 2.09 Å [SbO₆ octahedron, angles 70 to 102°]", "P1, P2, P3 and P4": "4 O at 1.48 to 1.60 Å", "O1, O2, O15 and O16": "1 P at 1.48 to 1.51 Å and 1 Co at 1.92 to 2.15 Å (P–O–Co 127 to 146°)", "O3, O5, O8, O9, O10 and O13": "1 P at 1.54 to 1.59 Å and 1 Sb at 1.94 to 2.00 Å (P–O–Sb 100 to 147°)", "O4, O12 and O14": "1 P at 1.52 to 1.55 Å, 1 Co at 1.98 to 2.02 Å (P–O–Co 112 to 128°) and 1 Sb at 2.48 to 2.61 Å", "O6 and O7": "1 P at 1.56 to 1.60 Å, 1 Co at 2.07 to 2.11 Å and 1 Sb at 2.09 to 2.24 Å", "O11": "1 P at 1.52 Å and 1 Sb at 2.23 Å (P–O–Sb 135°)"}, "shortest_distances_of_other_pairs_Å": {"Co–Sb": 3.56}, "lowest_mixture_of_other_formulas": [{"formula": "Co2P2O7", "space_group": "P2_1/c", "share_of_atoms": 0.458, "formation_energy_eV_per_atom": -2.133, "structure_is_from": "the Materials Project"}, {"formula": "SbO(PO4)", "space_group": "C2/c", "share_of_atoms": 0.292, "formation_energy_eV_per_atom": -2.045, "structure_is_from": "the Materials Project"}, {"formula": "SbPO4", "space_group": "P2_1/m", "share_of_atoms": 0.25, "formation_energy_eV_per_atom": -2.124, "structure_is_from": "the Materials Project"}], "energy_above_that_mixture_meV_per_atom": 60}, "notes_on_the_results": {"notes": ["DFT reaches this structure both by itself and after a learned potential has taken the relaxation's first steps. No distortion of lower symmetry was looked for, except any that an order of spins or orbitals brings, so the crystal may be unstable against one.", "The crystal's relaxation moved far from the starting structure.", "Through its 5 O, Co1 shares corners with 3 Sb and 5 P. Through its 4 O, Co2 shares corners with 2 Sb and 4 P. Through its 6 O, Sb1 shares an edge with 1 P, and corners with 4 Co and 4 P. Through its 6 O, Sb2 shares an edge with 1 P, and corners with 1 Co and 4 P. Through its 4 O, P1 shares an edge with 1 Sb, and corners with 2 Co and 1 Sb. Through its 4 O, P2 shares an edge with 1 Sb, and corners with 3 Co and 1 Sb. Through their 4 O, P3 and P4 each share corners with 2 Co and 3 Sb.", "No other structure of this formula was found to lie lower.", "The magnetic order is undecided, since the lowest states are too close to rank with confidence.", "Occupations of the d shells' natural orbitals, out of 1 for each spin, with U = 2.3 eV on Co: Co1, majority 1.00 × 3, 0.99 × 2 and minority 0.99 × 2, 0.12, 0.06, 0.04; Co2, majority 1.00 × 3, 0.99 × 2 and minority 0.99 × 2, 0.12, 0.06 × 2.", "The electrons with a U may settle in several states, and this is the lowest that a search found in this cell.", "The band gap runs from the top of the valence bands at a point near k = (−0.42, 0.36, 0.33) in the spin of the positive moments to the bottom of the conduction bands at the zone-boundary point k = (0, 0, 0.5) in the other. The least direct gap within one spin lies at the zone-boundary point k = (0, 0, 0.5). Here k is in the reciprocal axes of the conventional cell."]}, "run_times": {"relaxation_and_ground_state": ["The learned potential PET-OMat, first guess at the structure, which DFT may not use (48 atoms): 21 s on 4 vCPUs (AMD EPYC).", "r²SCAN+U single point, 49 runs: from 11 s (48 atoms, 16 k-points, light settings) to 3.2 min (48 atoms, 64 k-points, spin-polarised) on 16 vCPUs (AMD EPYC), summing to 32 min.", "r²SCAN+U search for the lowest filling of the orbitals, 3 runs (48 atoms, 6 k-points, spin-polarised, light settings): 3.4 to 6.7 min each on 16 vCPUs (AMD EPYC), summing to 14 min.", "r²SCAN+U relaxation, 3 runs (48 atoms, spin-polarised): from 85 s (16 k-points, 12 steps) to 3.0 min (16 k-points, 17 steps) on 16 vCPUs (AMD EPYC), summing to 6.4 min.", "r²SCAN+U single point with band energies, 3 runs (48 atoms, spin-polarised): from 24 s (12 k-points, bands at 17 k-points) to 1.7 min (64 k-points, bands at 60 k-points) on 16 vCPUs (AMD EPYC), summing to 3.6 min.", "r²SCAN+U+SOC single point with band energies (48 atoms, 12 k-points, bands at 17 k-points): 91 s on 16 vCPUs (AMD EPYC).", "Together these used 15 vCPU-hours."]}}